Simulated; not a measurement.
{"material": "amorphous InGaZnO₄", "defect": "interstitial Ru", "method": "These results are calculated by density functional theory, in the hybrid HSE06 unless a key names another functional. The film is modelled by 6 periodic cells, with no surface, which were chosen from 8 for a low energy and a wide gap. First the learned potential PET-MAD-S 1.6 quenched them from the melt at about 60 K/ps, with springs to keep hot anions from pairing. r²SCAN then aged each by keeping whichever of over 100 local disturbances lowered it, and r²SCAN+rVV10 relaxed it to zero stress. Plain r²SCAN then relaxed its atoms once more. Each site is a random hollow of a cell. The film only relaxes about the defect, and isn't melted or annealed with it, so an impurity that was there during growth may be bonded otherwise. The search can move the defect by a bond or more, and to another place at each charge. Our plane-wave PAW DFT code relaxed each charge at fixed volume and spin, first in r²SCAN (500 eV) from distorted starts and from the neighbouring charges' structures, and then in HSE06 (450 eV) from the best of those, at the k-point (¼, ¼, ¼), with Γ too for the band edges. Spin–orbit coupling and zero-point motion are left out. Charged cells have Kumagai and Oba's correction, and vertical levels that of Gake et al., both in our own code, with the film's dielectric constants from perturbation theory in r²SCAN, at Γ in one to three of its cells.", "known_error": "In our tests, mostly on vacancies, H and main-group guests in oxides and nitrides, a site's thermodynamic level in HSE06 moved by 0.05 eV in VASP at the same structures (root mean square), by 0.2 in a cell four times as large, and by 0.2 with 60% more starts, which moved a mean of six sites by 0.1. Most hardly moved, and a few by 1 eV or more. Those starts moved HSE06's vertical levels by 0.4 eV, and formation energies in both HSE06 and r²SCAN by 0.2, apart from two sites in Si₃N₄. Where we compared them, HSE06's gaps of such cells lay from about 1.5 eV under measured ones (SiO₂ and AlN) to about 1 over (Nb₂O₅), so whether a level near an edge is in a real film's gap isn't settled.", "check_against_measurements": "In HSE06, eleven vertical levels in amorphous oxides were 0.9 eV from measured absorption, photoemission and detrapping energies (root mean square), which misses our bar of 0.6, though an absorption also has the attraction that these leave out. The error in a change was 1.2 eV, against 2.1 for predicting none. HSE06's thermodynamic levels in two silicate glasses failed against redox potentials in melts: under 80% of pairs were in order, and changes were worse than predicting none. A melt compensates each charge and these cells don't, and the errors follow the defect's charge, by about 1 eV for each unit.", "definitions": "A level is the Fermi level at which two relaxed charges are equal in energy, whatever barrier lies between them. A vertical level keeps the atoms of its first charge, and has no attraction between electron and hole. Each method's edges are its own highest filled and lowest empty levels of the same cell with nothing added. They can be tail states, and they and the film's own traps can lie on the miscoordinated atoms that a fast quench leaves. U is the level at which a charge gains an electron less that at which it loses one. It is given only at sites where every carrier is on or beside the defect, and the spin on the Ru changes in both steps with no bond between anions made or broken, so its mean needn't be the difference of the mean levels. A carrier counts as spread if under about half of it lies in a sphere of 15 atoms' volume. So small a cell can't hold a shallow, hydrogen-like state. A state with no unpaired electron is spin-restricted. Each method has its own state of each charge, which is the lowest that it found, except that one with a spread carrier has to be 0.7 eV lower to count, and one with a carrier trapped elsewhere 0.5 eV. Charges that weren't tried can be lower, as the film itself can trap further carriers. A bond is any contact within 0.45 Å of the covalent radii's sum that no third atom bridges at over 80°. Formation energies have the Fermi level at the method's own valence edge, and exchange atoms with hcp Ru. They leave out what the glass itself gained, where undoing the defect shows a gain. If the Ru held all the change, its formal valence would be the charge. An atom's spin or share is that in its Voronoi cell.", "charges_tried": ["+3", "+2", "+1", "0"], "charges_left_out_as_too_large_for_the_cell": ["+6", "+5", "+4"], "site": "2 of 6", "place_angstrom": [1.75, 0.68, 8.15], "the_host_cells_atoms_by_number_of_bonds_in_r2scan": {"Ga": {"4": 6, "5": 8, "6": 1}, "In": {"5": 10, "6": 5}, "O": {"3": 24, "4": 36}, "Zn": {"4": 9, "5": 6}}, "structure_before_relaxing_made_from_the_r2scan_host": {"lattice_angstrom": [[10.762, 0.066, 0.097], [0.063, 10.805, 0.177], [0.095, 0.18, 10.939]], "positions_angstrom": {"Ga1": [2.59, 1.94, 9.95], "Ga2": [9.46, 5.18, 1.3], "Ga3": [8.39, 5.13, 3.94], "Ga4": [1.26, 4.55, 8.1], "Ga5": [6.29, 9.72, 11.12], "Ga6": [4.01, 0.73, 1.12], "Ga7": [6.74, 2.55, 2.58], "Ga8": [10.68, 6.8, 5.81], "Ga9": [8.2, 8.57, 4.91], "Ga10": [0.87, 7.82, 10.65], "Ga11": [3.27, 10.95, 4.59], "Ga12": [10.82, 9.31, 8.26], "Ga13": [5.03, 8.96, 6.16], "Ga14": [10.84, 10.17, 5.41], "Ga15": [7.65, 3.0, 7.92], "In16": [9.28, 6.02, 9.02], "In17": [0.11, 2.49, 3.29], "In18": [4.53, 4.32, 8.61], "In19": [1.58, 4.73, 0.12], "In20": [3.79, 6.86, 1.08], "In21": [5.02, 1.25, 7.4], "In22": [2.47, 7.81, 7.76], "In23": [6.45, 4.66, 0.59], "In24": [7.12, 6.26, 6.6], "In25": [5.58, 7.35, 9.18], "In26": [9.94, 1.98, 0.24], "In27": [10.5, 1.49, 8.12], "In28": [7.66, 9.73, 8.04], "In29": [9.11, 10.71, 2.88], "In30": [1.54, -0.77, 1.87], "O31": [0.79, 1.58, 9.8], "O32": [6.65, 2.2, 6.33], "O33": [8.01, 4.81, 7.81], "O34": [10.56, 5.55, 7.14], "O35": [3.7, 5.92, 4.23], "O36": [1.93, 3.27, 3.97], "O37": [2.5, 5.78, 7.56], "O38": [8.74, 2.41, 9.47], "O39": [5.19, 3.3, 3.35], "O40": [0.21, 6.23, 1.0], "O41": [3.24, 0.99, 2.78], "O42": [0.17, 4.73, 9.59], "O43": [0.91, 6.65, 4.17], "O44": [9.47, 10.35, 9.03], "O45": [1.7, 10.01, 4.28], "O46": [2.45, 6.85, 10.43], "O47": [6.78, 5.02, 4.88], "O48": [5.78, 6.3, 1.88], "O49": [5.98, 2.78, 8.81], "O50": [10.55, 3.63, 1.44], "O51": [3.52, 1.16, 5.84], "O52": [9.92, 0.97, 4.46], "O53": [4.34, 8.73, 8.19], "O54": [4.11, 3.74, 6.53], "O55": [4.89, 8.53, 10.82], "O56": [5.25, 6.01, 7.52], "O57": [10.02, 9.07, 4.0], "O58": [6.51, 7.97, 5.59], "O59": [0.98, 3.03, 7.03], "O60": [4.65, 9.75, 4.46], "O61": [8.87, 6.41, 2.65], "O62": [7.66, 8.47, 0.38], "O63": [3.41, 2.37, 0.53], "O64": [7.3, 1.08, 3.52], "O65": [8.87, 6.82, 5.34], "O66": [8.54, 0.46, 0.73], "O67": [9.07, 2.29, 6.86], "O68": [7.85, 4.05, 2.41], "O69": [2.81, 10.54, 0.41], "O70": [7.53, 7.61, 8.38], "O71": [5.66, 10.69, 1.51], "O72": [9.84, 4.11, 4.41], "O73": [6.04, 10.35, 6.89], "O74": [6.3, 2.59, 0.79], "O75": [10.92, 0.94, 1.97], "O76": [0.5, 8.24, 6.59], "O77": [1.64, 9.1, 9.21], "O78": [10.29, 7.79, 9.43], "O79": [2.63, 3.78, 9.35], "O80": [3.59, 0.92, 8.82], "O81": [8.37, 5.52, 10.86], "O82": [0.57, 10.71, 7.01], "O83": [2.87, 4.91, 1.76], "O84": [3.44, 7.96, 5.93], "O85": [5.09, 5.59, 10.27], "O86": [6.61, 10.75, 9.64], "O87": [8.71, 9.92, 6.14], "O88": [10.83, 8.96, 1.07], "O89": [7.55, 9.1, 3.23], "O90": [2.63, 8.15, 2.28], "Zn91": [9.31, 9.74, 10.92], "Zn92": [3.38, 3.04, 2.48], "Zn93": [2.5, 2.79, 5.85], "Zn94": [7.36, 7.53, 2.01], "Zn95": [2.01, 5.19, 3.55], "Zn96": [7.1, 1.61, 10.35], "Zn97": [2.75, 7.88, 4.16], "Zn98": [6.07, 10.35, 3.41], "Zn99": [5.56, 3.35, 5.28], "Zn100": [5.35, 5.39, 3.52], "Zn101": [10.04, 3.86, 6.28], "Zn102": [10.63, 7.55, 2.73], "Zn103": [8.13, 1.13, 5.47], "Zn104": [3.49, 9.87, 9.66], "Zn105": [3.84, 5.79, 6.11], "Ru106": [1.75, 0.68, 8.15]}}, "gap_in_hse06_ev": 2.61, "gap_in_r2scan_ev": 1.39, "levels": [{"charges": "+3/+2", "above_valence_edge_in_hse06_ev": 1.91, "below_conduction_edge_in_hse06_ev": 0.71, "above_valence_edge_in_r2scan_ev": 1.17}, {"charges": "+2/+1", "above_valence_edge_in_hse06_ev": null, "below_conduction_edge_in_hse06_ev": null, "notes_on_hse06": ["Here there is no value, as a carrier is spread over the cell at charge +1."]}, {"charges": "+1/0", "above_valence_edge_in_hse06_ev": null, "below_conduction_edge_in_hse06_ev": null, "notes_on_hse06": ["Here there is no value, as a carrier is spread over the cell at charge +1 and 0."]}], "vertical_levels": [{"from_charge": "+2", "to_charge": "+3", "above_valence_edge_in_hse06_ev": 0.94, "below_conduction_edge_in_hse06_ev": 1.67}], "states_in_hse06": [{"charge": "+3", "unpaired_electrons": 3, "carriers": "on or beside the defect", "lowest_of_the_charges_tried_at_fermi_levels": "below 1.91 eV", "formation_energy_in_r2scan_ev": -1.9, "correction_included_in_hse06_ev": 2.1, "bonds_of_the_added_Ru": "O at 1.90, O at 1.95, O at 1.96, O at 1.99 Å", "atoms_with_most_spin": [{"atom": "Ru106", "spin": 2.36}, {"atom": "O82", "spin": 0.15, "from_the_added_atom_angstrom": 1.9, "bonds": "Ru at 1.90, Ga at 1.94, In at 2.17, Ga at 2.27 Å"}, {"atom": "O77", "spin": 0.14, "from_the_added_atom_angstrom": 2.0, "bonds": "Ga at 1.91, Ru at 1.95, In at 2.11 Å"}, {"atom": "O51", "spin": 0.13, "from_the_added_atom_angstrom": 2.0, "bonds": "Ga at 1.85, Ru at 1.96, Zn at 2.01, In at 2.46 Å"}], "unpaired_electrons_tried_in_either_method": [1, 3, 5], "starts": {"HSE06": 2, "r²SCAN": 9}, "largest_force_ev_per_angstrom": 0.023, "relaxed_positions_of_atoms_that_moved_over_0.15_angstrom": {"Ga5": [6.49, 9.72, 11.32], "Ga10": [0.78, 7.68, 10.83], "Ga12": [10.69, 9.15, 8.19], "Ga13": [4.95, 9.0, 6.3], "Ga14": [10.73, 10.09, 5.29], "In21": [5.08, 1.53, 7.29], "In22": [2.7, 7.66, 8.23], "In25": [5.84, 7.27, 9.3], "In27": [10.37, 1.52, 8.19], "O32": [6.73, 2.32, 6.26], "O37": [2.66, 5.68, 7.69], "O46": [2.46, 7.04, 10.37], "O51": [3.09, 1.06, 5.93], "O53": [4.54, 8.63, 8.35], "O54": [4.17, 3.45, 6.6], "O55": [5.12, 8.49, 10.93], "O57": [9.88, 9.07, 3.91], "O58": [6.47, 8.07, 5.79], "O60": [4.58, 9.8, 4.61], "O62": [7.82, 8.45, 0.44], "O69": [2.95, 10.62, 0.28], "O73": [5.87, 10.48, 7.0], "O76": [0.14, 8.43, 6.4], "O77": [1.7, 9.44, 8.72], "O78": [10.51, 7.72, 9.4], "O80": [3.55, 0.89, 8.65], "O82": [0.53, 10.88, 6.84], "O84": [3.32, 8.02, 6.16], "O86": [6.5, 10.69, 9.74], "O87": [8.58, 10.01, 6.11], "Zn93": [2.46, 2.96, 5.77], "Zn97": [2.66, 7.95, 4.26], "Zn99": [5.63, 3.51, 5.26], "Zn104": [4.2, 9.95, 9.79], "Zn105": [3.9, 6.04, 6.17], "Ru106": [2.22, 0.11, 7.4]}}, {"charge": "+2", "unpaired_electrons": 2, "carriers": "on or beside the defect", "lowest_of_the_charges_tried_at_fermi_levels": "above 1.91 eV", "formation_energy_in_r2scan_ev": -0.73, "correction_included_in_hse06_ev": 1.12, "bonds_of_the_added_Ru": "O at 1.99, O at 2.03, O at 2.03, O at 2.05 Å", "atoms_with_most_spin": [{"atom": "Ru106", "spin": 1.72}], "other_minima": [{"uncorrected_energy_over_this_in_hse06_ev": 0.62, "unpaired_electrons": 4, "carriers": "some away from the defect"}], "unpaired_electrons_tried_in_either_method": [0, 2, 4], "starts": {"HSE06": 2, "r²SCAN": 10}, "largest_force_ev_per_angstrom": 0.032, "relaxed_positions_of_atoms_that_moved_over_0.15_angstrom": {"Ga5": [6.42, 9.73, 11.25], "Ga10": [0.77, 7.7, 10.79], "Ga12": [10.73, 9.2, 8.18], "Ga13": [4.95, 9.0, 6.29], "Ga14": [10.74, 10.08, 5.33], "In21": [5.07, 1.49, 7.3], "In22": [2.64, 7.66, 8.14], "In25": [5.79, 7.29, 9.28], "O37": [2.62, 5.69, 7.66], "O46": [2.44, 7.01, 10.37], "O51": [3.21, 1.09, 5.95], "O53": [4.49, 8.64, 8.34], "O54": [4.18, 3.53, 6.59], "O55": [5.03, 8.51, 10.9], "O58": [6.47, 8.05, 5.75], "O73": [5.9, 10.46, 6.98], "O76": [0.18, 8.37, 6.41], "O77": [1.7, 9.38, 8.83], "O78": [10.47, 7.73, 9.38], "O84": [3.34, 7.98, 6.11], "Zn93": [2.49, 2.93, 5.78], "Zn99": [5.64, 3.48, 5.26], "Zn104": [3.9, 9.86, 9.8], "Zn105": [3.89, 5.97, 6.16], "Ru106": [2.29, 0.08, 7.46]}}, {"charge": "+1", "unpaired_electrons": 3, "carriers": "some spread over the cell", "bonds_of_the_added_Ru": "O at 1.99, O at 2.03, O at 2.04, O at 2.05 Å", "atoms_with_most_spin": [{"atom": "Ru106", "spin": 1.73}], "other_minima": [{"uncorrected_energy_over_this_in_hse06_ev": 0.01, "unpaired_electrons": 1}, {"uncorrected_energy_over_this_in_hse06_ev": 0.89, "unpaired_electrons": 5}], "unpaired_electrons_tried_in_either_method": [1, 3, 5], "starts": {"HSE06": 6, "r²SCAN": 13}, "largest_force_ev_per_angstrom": 0.015, "relaxed_positions_of_atoms_that_moved_over_0.15_angstrom": {"Ga5": [6.43, 9.73, 11.25], "Ga10": [0.77, 7.7, 10.79], "Ga12": [10.73, 9.2, 8.18], "Ga13": [4.95, 9.0, 6.29], "Ga14": [10.74, 10.09, 5.33], "In21": [5.07, 1.5, 7.3], "In22": [2.65, 7.66, 8.16], "In25": [5.8, 7.28, 9.29], "O37": [2.63, 5.69, 7.66], "O46": [2.44, 7.01, 10.36], "O51": [3.21, 1.09, 5.95], "O53": [4.51, 8.63, 8.34], "O54": [4.18, 3.53, 6.59], "O55": [5.04, 8.52, 10.9], "O58": [6.47, 8.05, 5.75], "O73": [5.9, 10.46, 6.98], "O76": [0.17, 8.38, 6.41], "O77": [1.7, 9.39, 8.83], "O78": [10.47, 7.73, 9.37], "O84": [3.34, 7.99, 6.12], "Zn93": [2.48, 2.93, 5.79], "Zn99": [5.63, 3.49, 5.26], "Zn104": [3.94, 9.87, 9.8], "Zn105": [3.89, 5.97, 6.16], "Ru106": [2.28, 0.08, 7.45]}}, {"charge": "0", "unpaired_electrons": 2, "carriers": "some spread over the cell", "bonds_of_the_added_Ru": "O at 1.99, O at 2.02, O at 2.04, O at 2.05 Å", "atoms_with_most_spin": [{"atom": "Ru106", "spin": 1.71}], "other_minima": [{"uncorrected_energy_over_this_in_hse06_ev": 0.89, "unpaired_electrons": 4}], "unpaired_electrons_tried_in_either_method": [0, 2, 4], "starts": {"HSE06": 5, "r²SCAN": 13}, "largest_force_ev_per_angstrom": 0.016, "relaxed_positions_of_atoms_that_moved_over_0.15_angstrom": {"Ga5": [6.47, 9.72, 11.29], "Ga10": [0.79, 7.7, 10.78], "Ga12": [10.73, 9.2, 8.17], "Ga13": [4.95, 9.0, 6.31], "In21": [5.06, 1.52, 7.26], "In22": [2.69, 7.67, 8.21], "In25": [5.84, 7.27, 9.31], "O32": [6.73, 2.32, 6.25], "O33": [8.14, 4.81, 7.71], "O37": [2.65, 5.69, 7.69], "O46": [2.46, 7.01, 10.36], "O51": [3.2, 1.1, 5.94], "O53": [4.56, 8.63, 8.34], "O54": [4.17, 3.54, 6.58], "O55": [5.08, 8.51, 10.91], "O58": [6.47, 8.06, 5.76], "O60": [4.57, 9.77, 4.6], "O62": [7.8, 8.43, 0.42], "O69": [2.94, 10.61, 0.31], "O73": [5.9, 10.48, 6.98], "O76": [0.16, 8.39, 6.39], "O77": [1.69, 9.39, 8.82], "O78": [10.47, 7.74, 9.38], "O84": [3.34, 7.99, 6.15], "Zn93": [2.47, 2.94, 5.79], "Zn99": [5.63, 3.51, 5.25], "Zn104": [4.13, 9.95, 9.77], "Zn105": [3.89, 5.98, 6.18], "Ru106": [2.29, 0.08, 7.46]}}]}